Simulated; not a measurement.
{"material": "amorphous Nb₄₀Hf₃₀La₂₀Ti₁₀ oxide", "nominal_atomic_percent": {"Hf": 9.68, "La": 6.45, "Nb": 12.9, "O": 67.74, "Ti": 3.23}, "how_its_cells_were_made": "The learned potential PET-MAD-S 1.6 cooled 6 melts of about 101 atoms (starting temperature 4000 to 4500 K) at 88 to 98 K/ps, with its pressure corrected to DFT's, to 45% of their starting temperature, and then to 300 K in a few ps. VASP, in r²SCAN+rVV10 without spin, then relaxed each glass's atoms and volume at 0 K. Springs kept the hot anions from pairing. So fast a quench leaves more disorder than a real glass has, and the composition may really crystallise or unmix.", "cell": "Number 2 of 6. One cell's values scatter about the glass's.", "atoms_in_the_cell": {"Hf": 10, "La": 7, "Nb": 13, "O": 69, "Ti": 3}, "structure": {"method": "A learned potential's quench, last relaxed in r²SCAN+rVV10 by our DFT code.", "cubic_cell_side_angstrom": 11.116, "positions_angstrom": {"Hf": [[6.6, 4.63, 9.73], [0.79, 7.35, 7.49], [9.72, 10.02, 6.4], [1.8, 4.87, 10.61], [3.7, 5.95, 7.94], [7.06, 7.69, 6.33], [0.72, 1.53, 0.56], [7.52, 6.23, 1.31], [3.52, 2.2, 1.66], [0.02, 1.77, 8.57]], "La": [[0.03, 4.52, 2.51], [8.99, 9.43, 1.3], [7.52, 2.43, 1.49], [7.68, 10.95, 9.01], [3.7, 2.31, 9.05], [9.07, 4.89, 7.23], [2.23, 7.99, 2.09]], "Nb": [[3.93, 10.48, 4.06], [9.68, 7.53, 4.24], [5.29, 8.14, 10.46], [4.36, 3.13, 4.79], [9.76, 2.37, 4.91], [1.71, 0.94, 6.05], [6.49, 2.22, 6.88], [4.17, 7.0, 4.98], [0.15, 10.92, 3.54], [5.86, 10.58, 1.12], [8.48, 7.52, 9.39], [1.28, 4.21, 5.98], [4.43, 5.37, 1.68]], "O": [[2.57, 6.93, 6.46], [1.75, 4.87, 4.41], [4.36, 9.99, 2.27], [4.91, 10.07, 10.68], [6.93, 3.83, 7.81], [1.51, 2.73, 1.96], [2.57, 4.23, 7.42], [11.03, 4.98, 0.0], [9.96, 3.31, 8.89], [5.96, 5.98, 2.55], [5.83, 7.66, 4.63], [0.52, 10.59, 5.71], [6.12, 2.47, 4.82], [10.28, 9.27, 3.46], [5.97, 1.44, 8.58], [3.23, 11.08, 5.82], [10.72, 0.24, 1.81], [8.32, 8.96, 7.52], [9.34, 0.3, 4.85], [3.62, 6.39, 3.24], [4.27, 3.77, 2.88], [9.85, 0.32, 7.84], [0.46, 1.54, 4.29], [3.85, 1.27, 3.54], [8.44, 2.72, 6.17], [6.58, 8.78, 1.15], [7.25, 11.08, 2.86], [5.59, 10.3, 4.84], [7.25, 0.42, 6.48], [5.15, 6.88, 6.8], [2.52, 2.58, 5.34], [9.46, 9.42, 9.97], [1.91, 1.11, 7.91], [1.95, 6.22, 9.11], [7.43, 6.55, 7.96], [3.27, 8.65, 4.41], [8.73, 4.69, 1.39], [0.21, 2.46, 6.62], [0.97, 9.1, 8.44], [6.58, 6.6, 10.51], [4.24, 7.13, 0.69], [5.35, 1.38, 1.18], [3.52, 3.84, 0.32], [7.72, 3.08, 10.41], [8.57, 5.38, 9.71], [8.16, 9.17, 5.05], [0.2, 0.34, 10.07], [8.47, 6.54, 5.45], [4.43, 4.9, 5.28], [10.13, 7.14, 8.59], [1.3, 2.88, 9.97], [6.89, 8.81, 9.5], [4.6, 2.52, 6.75], [8.84, 7.4, 0.18], [10.47, 4.13, 4.92], [10.06, 2.53, 0.54], [0.21, 5.48, 6.94], [9.11, 2.59, 3.26], [0.68, 8.92, 0.44], [4.24, 7.62, 9.1], [4.65, 4.59, 9.09], [10.65, 8.18, 6.0], [6.01, 4.53, 0.62], [1.86, 10.41, 3.21], [2.09, 5.73, 1.29], [2.68, 1.05, 0.27], [7.55, 0.09, 0.3], [8.5, 7.36, 2.78], [11.11, 6.73, 3.46]], "Ti": [[0.18, 9.6, 9.98], [9.52, 3.97, 10.6], [7.37, 10.81, 4.64]]}}, "density": {"method": "The volume that VASP's r²SCAN+rVV10 gave after the learned potential's quench.", "known_error": "It was 4% from the measured density (root mean square) in 45 oxide glasses and dense films.", "g_per_cm3": 6.3}, "thermal_conductivity": {"method": "Calculated by the harmonic theory of Allen and Feldman, in r²SCAN+rVV10 without spin, by our plane-wave PAW DFT code. That relaxed the cell's atoms again at its volume, to 0.003 eV/Å, and found its force constants by perturbation theory, at 500 eV and Γ. They were interpolated to 4×4×4 wavevectors, with the long-ranged forces of the Born charges. A mode's diffusivity sums its couplings to the others by the heat flux, and we gave that sum's delta function a Gaussian's standard deviation of 1.1 meV, which is four spacings of the lower half of the modes. The modes have Bose–Einstein statistics, and the structure is frozen at every temperature. Anharmonicity, the long free paths of sound waves, any electrons' heat and a film's interfaces are left out.", "known_error": "It usually reads low, and it failed its check on films. For about 55 bulk oxide glasses at room temperature, it gave a median 0.8 of the measured value, and 0.65 to 1.1 for eight in ten. About a quarter of those were measured as diffusivities, which we multiplied by our own heat capacities. For 19 oxide and nitride films the median was 0.8 too, but that range was 0.5 to 1.6, and it predicted the changes between one laboratory's films no better than assuming none. In–Zn and In–Ga–Zn oxides read 0.45 to 0.75, and no oxide of Hf or Zr could be checked. Other temperatures are nearly unchecked, and the cold values can be much lower still, as Si₃N₄'s was at 100 K.", "at_300_k_w_per_m_k": 0.794, "along_x_y_and_z_at_300_k_w_per_m_k": [0.823, 0.799, 0.76], "by_temperature_w_per_m_k": {"100 K": 0.4, "150 K": 0.548, "200 K": 0.658, "250 K": 0.737, "300 K": 0.794, "400 K": 0.866, "500 K": 0.907, "600 K": 0.931}}, "dielectric_response": {"method": "Perturbation theory in r²SCAN+rVV10 by our DFT code, on a shifted 2×2×2 mesh, with the ions' part from the harmonic modes at Γ. One soft mode can dominate that part in a cell.", "known_error": "These weren't themselves checked against measurements. In 356 oxide cells both constants were a median 2% above those of a method in VASP, whose static constant erred by about 25% against measured oxides. That one was 1.6 to 1.8 times too high for five of nine films with much La or Zr, and only 0.4 to 0.6 of the four highest measured constants, those of Nb₂O₅, SrTa₂O₆, LaLuO₃ and a bismuth borate.", "electronic_dielectric_constant": 4.62, "static_dielectric_constant": 27.6, "mean_born_charges_e": {"Hf": 5.21, "La": 4.39, "Nb": 6.09, "O": -2.56, "Ti": 4.92}}, "run_times": ["r²SCAN+rVV10 relaxation, perturbation theory with a field and Allen–Feldman sums in our DFT code (102 atoms): 695 s on 16 vCPUs (AMD EPYC)."]}